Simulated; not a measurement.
{"formula": "CsPb2Cl5", "space_group": "I4/mcm", "property": "surface energy and band edges", "of": {"face": "(0 0 1)", "termination": "half a plane of Cs, with 2 Cl at 1.78 Å beneath it as cut"}, "method": {"name": "r²SCAN+rVV10 on a slab, with HSE06 for the band edges that are marked so", "program": "dft", "known_error": "In our tests on ten faces, ionisation energies were on average 0.4 eV off in HSE06 and 0.8 in r²SCAN, and up to 1.1 and 1.7 too low (MgO), and seven faces' affinities 0.3 and 0.4 eV off on average, and up to 0.9 and 1.2; the surface energy is untested."}, "notes": ["The cut leaves half of one plane on each side, and a face that ends in a whole plane can have very different values.", "The cut breaks 15.3 Cs–Cl (3.54 to 3.63 Å) bonds per nm², for the two new faces together.", "The slab is bare and stoichiometric. A learned potential (PET-OMat) chose its cut and starting positions, from which r²SCAN+rVV10 relaxed it, with its middle held. A reconstruction may have been missed.", "The remaining notes are on the crystal's structure and ground state.", "Without spin–orbit coupling, the gap in r²SCAN+rVV10 of a halide of Tl or Pb is typically about 10% too narrow.", "With spin–orbit coupling a gap in r²SCAN+rVV10 is usually too narrow, so it needn't be nearer the real one than the gap without."], "values": {"surface_energy_J_per_m2": 0.25, "ionisation_energy_eV": 5.53, "electron_affinity_eV": 1.32, "ionisation_energy_hse06_eV": 5.93, "electron_affinity_hse06_eV": 1.14, "gap_at_face_eV": 4.21, "tensile_surface_stress_averaged_over_directions_N_per_m": 0.0, "outer_atoms_move_out_from_slab_middle_A": {"Cs": -0.21}}, "structure": {"cell": {"a": 8.083, "c": 14.506}, "sites": [["Cs", "4a", 0, 0, 0.25], ["Pb", "8h", 0.1651, 0.6651, 0], ["Cl", "4c", 0, 0, 0], ["Cl", "16l", 0.1537, 0.6537, 0.3725]], "relaxed_in": "r²SCAN+rVV10", "starting_structure": "a measured one from the Crystallography Open Database", "slab": {"atoms": 48, "thickness_A": 21.8, "surface_cell": {"a": 8.08, "b": 8.08, "gamma": 90.0}}}, "ground_state": {"method": "r²SCAN+rVV10", "program": "dft", "energy_above_hull_meV_per_atom": 0, "magnetic_order": "none"}, "notes_on_the_results": {"notes": ["The values leave out spin–orbit coupling, which takes the crystal's gap from 4.21 to 3.46 eV, and can move both band edges."]}, "run_times": {"this_property": ["The learned potential PET-OMat, first guess at the structure, which DFT may not use (16 atoms): 11 s on 4 vCPUs (AMD EPYC).", "The learned potential PET-OMat, screening and relaxations of candidate slabs, 3 runs (at most 128 atoms): from 46 s (1 face) to 8.9 min (14 faces) on 16 vCPUs (AMD EPYC), summing to 11 min.", "r²SCAN+rVV10 relaxation in a fixed cell, 6 runs (cell with vacuum): from 17 s (48 atoms, 4 k-points, 2 steps) to 71 s (96 atoms, 4 k-points, 5 steps) on 16 vCPUs (AMD EPYC), summing to 4.4 min.", "r²SCAN+rVV10 single point, 9 runs: from 12 s (32 atoms, 9 k-points, cell with vacuum) to 59 s (96 atoms, 6 k-points, cell with vacuum) on 16 vCPUs (AMD EPYC), summing to 4.4 min.", "r²SCAN+rVV10 single point, 3 runs: from 13 s (16 atoms, 36 k-points) to 23 s (32 atoms, 4 k-points, cell with vacuum) on 4 vCPUs (AMD EPYC), summing to 58 s.", "r²SCAN+rVV10 single point with band energies, 3 runs (cell with vacuum): from 26 s (48 atoms, 9 k-points, bands at 11 k-points) to 2.5 min (96 atoms, 6 k-points, bands at 14 k-points) on 16 vCPUs, summing to 4.9 min.", "r²SCAN+rVV10 single point with band energies (16 atoms, 16 k-points, bands at 1 k-point): 13 s on 4 vCPUs (AMD EPYC).", "HSE06 single point with band energies (16 atoms, 16 k-points, bands at 3 k-points): 20 s on 16 vCPUs (AMD EPYC).", "HSE06 single point, 3 runs (cell with vacuum): from 33 s (32 atoms, 4 k-points) to 2.1 min (64 atoms, 2 k-points) on 16 vCPUs (AMD EPYC), summing to 4.6 min.", "Together these used 8.0 vCPU-hours.", "These runs were for 3 cuts of its faces together."]}}